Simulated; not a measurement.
{"formula": "Ca5In2Sb6", "space_group": "Pbam", "property": "effective masses", "method": {"name": "r²SCAN+rVV10 without spin–orbit coupling or phonons, as the bare bands' conductivity masses, averaged over each edge's carriers at 300 K", "program": "The DFT code and BoltzTraP2 26.3.1", "known_error": "In our tests against HSE06 with spin–orbit coupling, r²SCAN's mean masses were 8% off for the electrons of 12 semiconductors and 13% off for the holes of nine, which were mostly too light."}, "notes": ["A carrier's mass is the harmonic mean over directions.", "The distance to the next band is the least at one k-point, among the states within 0.1 eV of the edge.", "Spin–orbit coupling on its heavy atoms can change the masses markedly.", "Coordinates of k are in the reciprocal axes of the conventional cell."], "caution": "The crystal's structure or ground state is in some doubt; see the notes after the results.", "structure": {"cell": {"a": 12.085, "b": 14.233, "c": 4.564}, "sites": [["Ca", "2a", 0, 0, 0], ["Ca", "4g", 0.0904, 0.2478, 0], ["Ca", "4g", 0.1772, 0.5148, 0], ["In", "4h", 0.1634, 0.7135, 0.5], ["Sb", "4g", 0.1625, 0.8295, 0], ["Sb", "4h", 0.037, 0.4044, 0.5], ["Sb", "4h", 0.1504, 0.093, 0.5]], "relaxed_in": "r²SCAN+rVV10", "starting_structure": "a calculated one from the Materials Project"}, "values": {"electron_mass_mₑ": 0.34, "electron_masses_by_direction_mₑ": {"along c": 0.22, "along b": 0.27, "along a": 1.7}, "electron_density_of_states_mass_mₑ": 0.68, "effective_density_of_conduction_states_at_300_K_per_cm3": 1.4e+19, "conduction_bottom_at": "near k = (0, 0.41, 0)", "distance_to_the_next_conduction_band_eV": 0.0, "hole_mass_mₑ": 0.41, "hole_masses_by_direction_mₑ": {"along c": 0.17, "along b": 1.1, "along a": 3.0}, "hole_density_of_states_mass_mₑ": 1.3, "effective_density_of_valence_states_at_300_K_per_cm3": 3.8e+19, "valence_top_at": "near k = (0, 0.41, 0)", "distance_to_the_next_valence_band_eV": 0.0}, "ground_state": {"method": "r²SCAN+rVV10", "program": "dft", "energy_above_hull_meV_per_atom": 0, "magnetic_order": "none"}, "notes_on_the_results": {"notes": ["The remaining notes are on the crystal's structure and ground state.", "The ground state's band edges weren't searched for again with spin–orbit coupling, so its gap with that may be too wide.", "In r²SCAN+rVV10, a gap as narrow as this crystal's is often half the real one, or less."]}, "run_times": {"this_property": ["r²SCAN+rVV10 single point with band energies, 7 runs (26 atoms, 32 k-points): from 16 s (bands at 2 k-points) to 1.9 min (bands at 320 k-points) on 16 vCPUs (AMD EPYC), summing to 8.1 min.", "BoltzTraP2, band interpolation and Boltzmann transport (26 atoms, 7 bands, 573 irreducible k-points): 13 s on 4 vCPUs (AMD EPYC).", "Together these used 2.2 vCPU-hours."]}}